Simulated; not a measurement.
{"formula": "Rb2Cu3PaCl12", "space_group": "C2/m", "property": "electric field gradients and quadrupole couplings", "method": {"name": "r²SCAN+U+rVV10 (U = 3 eV on Cu)", "program": "dft", "known_error": "These runs use the DFT code's usual PAW data, as the ground state did."}, "notes": ["The gradients are for atoms at rest. Vzz is the tensor's principal value of largest size. A coupling is the size of eQVzz/h, for the isotope's tabulated quadrupole moment Q (Stone, IAEA, INDC(NDS)-0833, 2021). A site's number counts its element's sites in the structure's order.", "Spin–orbit coupling is left out, which can move the gradients at and beside Pa. In our tests it moved some heavy elements' by next to nothing, and Bi's in Bi₂Se₃ by over half.", "The gradients are those of the magnetic state, whose order, uneven filling of the orbitals or slight distortion can give a site a gradient or an asymmetry that the structure's symmetry forbids. Where it makes a site's atoms differ, the largest is given. An NQR line leaves out the hyperfine field of that order, which would split it.", "The remaining notes are on the crystal's structure and ground state.", "Few compounds of Pa have been made, so a missing competing phase is likelier than usual.", "r²SCAN+U+rVV10 can choose the wrong magnetic order, or give one to a crystal that really has none."], "caution": "Some of these results are doubtful; see the notes after them.", "structure": {"cell": {"a": 12.818, "b": 8.823, "c": 9.888, "beta": 112.83}, "sites": [["Rb", "4i", 0.4298, 0, 0.7585], ["Cu", "2a", 0, 0, 0], ["Cu", "4e", 0.25, 0.25, 0], ["Pa", "2c", 0, 0, 0.5], ["Cl", "4i", 0.1883, 0, 0.4704], ["Cl", "4i", 0.3106, 0, 0.998], ["Cl", "8j", 0.0743, 0.2058, 0.6971], ["Cl", "8j", 0.13, 0.1818, 0.1148]], "relaxed_in": "r²SCAN+U+rVV10 (U = 3 eV on Cu)", "starting_structure": "a calculated one from the Alexandria database"}, "values": {"sites": {"Rb": {"Vzz_1e21_V_per_m2": 1.52, "asymmetry": 0.07, "isotope": "87Rb", "quadrupole_coupling_size_MHz": 4.9, "highest_NQR_line_MHz": 2.45}, "Cu1": {"Vzz_1e21_V_per_m2": -6.64, "asymmetry": 0.04, "Vzz_axis": "at 87° to its shortest bond (to Cl)", "isotope": "63Cu", "quadrupole_coupling_size_MHz": 35.3, "highest_NQR_line_MHz": 17.7}, "Cu2": {"Vzz_1e21_V_per_m2": -1.39, "asymmetry": 0.84, "Vzz_axis": "at 74° to its shortest bond (to Cl)", "isotope": "63Cu", "quadrupole_coupling_size_MHz": 7.41, "highest_NQR_line_MHz": 4.12}, "Pa": {"Vzz_1e21_V_per_m2": null}, "Cl1": {"Vzz_1e21_V_per_m2": 4.13, "asymmetry": 0.0, "isotope": "35Cl", "quadrupole_coupling_size_MHz": 8.17, "highest_NQR_line_MHz": 4.08}, "Cl2": {"Vzz_1e21_V_per_m2": 14.7, "asymmetry": 0.22, "isotope": "35Cl", "quadrupole_coupling_size_MHz": 29.1, "highest_NQR_line_MHz": 14.7}, "Cl3": {"Vzz_1e21_V_per_m2": 4.64, "asymmetry": 0.34, "isotope": "35Cl", "quadrupole_coupling_size_MHz": 9.17, "highest_NQR_line_MHz": 4.67}, "Cl4": {"Vzz_1e21_V_per_m2": -14.6, "asymmetry": 0.95, "isotope": "35Cl", "quadrupole_coupling_size_MHz": 28.8, "highest_NQR_line_MHz": 16.5}}}, "ground_state": {"method": "r²SCAN+U+rVV10", "program": "dft", "energy_above_hull_meV_per_atom": 59, "magnetic_order": "ferrimagnetic", "kind_of_order_is_decided_in_this_method": false}, "notes_on_the_results": {"notes": ["In 10²¹ V/m², Vzz comes out as −4.21 (asymmetry 0.16) at Pa. That isn't given as a value, since the f shell may be partly filled, and this calculation can't be relied on for which of its orbitals are filled.", "By Löwdin's projections in the DFT code, Cu1's d orbitals hold 9.47 electrons, and dxy + dx²−y² − (dxz + dyz)/2 − dz² is −0.46, with z along the axis of Vzz; Cu2's d orbitals hold 9.66 electrons, and dxy + dx²−y² − (dxz + dyz)/2 − dz² is −0.23, with z along the axis of Vzz. These counts move charge from anions to cations, so they compare only between sites with like neighbours, and to about 0.03 electron. A positive imbalance makes Vzz more positive, but uneven p orbitals, which aren't counted, often outweigh it.", "At Rb, Cl1, Cl2, Cl3 and Cl4, a coarser mesh of k-points may change the gradient by up to a quarter, or by 0.04 × 10²¹ V/m² where it is small.", "Where the asymmetry is near 1, Vzz's sign and axis say little.", "The remaining notes are on the crystal's structure and ground state.", "The crystal's relaxation began in space group R-3m with 18 atoms in the primitive cell, and didn't keep that symmetry.", "The crystal's strongest bonds, judged by their lengths, formed layers before its relaxation, and now form a three-dimensional network.", "The electrons with a U may settle in several states, and this is the lowest that a search found in this cell.", "The crystal comes out as a metal with its U, which suits insulators: a U favours moments, and an order of charges or orbitals that would open a gap can be missed."]}, "run_times": {"this_property": ["r²SCAN+U+rVV10 single point with electric field gradients (18 atoms, 384 k-points, spin-polarised): 2.0 min on 16 vCPUs (Intel Xeon).", "r²SCAN+U+rVV10 single point with electric field gradients on a coarser k-mesh as a check (18 atoms, 189 k-points, spin-polarised): 2.2 min on 16 vCPUs (Intel Xeon).", "r²SCAN+U+rVV10 single point (18 atoms, 196 k-points, spin-polarised): 1.9 min on 16 vCPUs (Intel Xeon).", "Together these used 98 vCPU-minutes."]}}